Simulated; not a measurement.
{"series": "Loss of X from TiF3X as a radical, in the gas", "what_changes": "the ligand X", "about": "These values are gathered from the members' own records, and the series may have further members that aren't given here. A pair of members is compared in the methods that have both. The methods disagree on it if two put it in opposite orders, each by more than any stated margin, and it's otherwise too close to tell if one is within that margin. Signs are counted likewise. A percentage is null where the mean size is within the margin. Agreement between methods doesn't show that they're right.", "quantities": [{"quantity": "the reaction's enthalpy at 298 K, in kJ/mol", "methods_and_checks": ["Single points, in Gaussian bases, on PBE0-D3(BJ) structures, with shared vibrational and spin–orbit terms. CCSD(T) is in a triple-zeta basis, with MP2's correction to quadruple zeta. A member may never have been made. The check that follows covers only the members that are marked as within it. On 30 measured transition metals' bond enthalpies (nearly all to F, Cl or methyl, and none of them to Zr or Hf), ωB97M-V is off by a mean of 18 kJ/mol (4.8%), and passes the marks that were set beforehand."], "members": [{"member": "TiF4 (X = F)", "note": "It's within the check.", "ωB97M-V": 541.7, "PBE0-D3(BJ)": 543.2, "r²SCAN-D4": 584.0, "ωB97M(2)": 553.0, "CCSD(T)": 552.2}, {"member": "TiF3Cl (X = Cl)", "note": "It's within the check.", "ωB97M-V": 380.6, "PBE0-D3(BJ)": 391.6, "r²SCAN-D4": 427.0, "ωB97M(2)": 392.9, "CCSD(T)": 387.9}, {"member": "TiF3(OH) (X = OH, hydroxo)", "ωB97M-V": 431.7, "PBE0-D3(BJ)": 433.9, "r²SCAN-D4": 463.9, "ωB97M(2)": 445.6, "CCSD(T)": 446.0}], "agreement": {"margin": 4.0, "all methods": {"on_each_member's_sign": {"agree": 3, "disagree": 0}, "on_each_pair's_order": {"agree": 3, "disagree": 0}}, "PBE0-D3(BJ) against ωB97M-V": {"on_each_member's_sign": {"agree": 3, "disagree": 0}, "on_each_pair's_order": {"agree": 3, "disagree": 0}, "mean_difference": 4.9, "mean_absolute_difference_as_percent_of_the_mean_size": 1.1, "mean_absolute_difference_in_changes_between_members_as_percent_of_their_mean_size": 5.9}, "r²SCAN-D4 against ωB97M-V": {"on_each_member's_sign": {"agree": 3, "disagree": 0}, "on_each_pair's_order": {"agree": 3, "disagree": 0}, "mean_difference": 40.3, "mean_absolute_difference_as_percent_of_the_mean_size": 8.9, "mean_absolute_difference_in_changes_between_members_as_percent_of_their_mean_size": 8.8}, "ωB97M(2) against ωB97M-V": {"on_each_member's_sign": {"agree": 3, "disagree": 0}, "on_each_pair's_order": {"agree": 3, "disagree": 0}, "mean_difference": 12.5, "mean_absolute_difference_as_percent_of_the_mean_size": 2.8, "mean_absolute_difference_in_changes_between_members_as_percent_of_their_mean_size": 1.6}, "CCSD(T) against ωB97M-V": {"on_each_member's_sign": {"agree": 3, "disagree": 0}, "on_each_pair's_order": {"agree": 3, "disagree": 0}, "mean_difference": 10.7, "mean_absolute_difference_as_percent_of_the_mean_size": 2.4, "mean_absolute_difference_in_changes_between_members_as_percent_of_their_mean_size": 4.3}}}, {"quantity": "the length of the bond that breaks, in Å", "methods_and_checks": ["Relaxed in PBE0-D3(BJ), in the DFT code. On 33 measured gas-phase bond lengths, PBE0-D3(BJ) is off by a mean of 0.009 Å (0.5%), and passes the marks that were set beforehand."], "members": [{"member": "TiF4 (X = F)", "PBE0-D3(BJ)": 1.741}, {"member": "TiF3Cl (X = Cl)", "PBE0-D3(BJ)": 2.178}, {"member": "TiF3(OH) (X = OH, hydroxo)", "PBE0-D3(BJ)": 1.766}]}]}